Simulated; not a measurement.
{"formula": "Nb2FeNi3", "space_group": "P6_3/mmc", "property": "vacancy", "of": {"defect": "Fe vacancy", "charge": 0}, "method": {"name": "r²SCAN supercell, relaxed in a fixed cell", "program": "dft", "known_error": "In 25 pure metals the vacancy's energy was 0.3 eV from the measured one on average and up to 1.1 eV off; no alloy or metallic compound was checked, and of magnetic compounds only two oxides, whose O vacancies were 0.3 and 0.9 eV too high."}, "notes": ["It is in a ferromagnetic supercell of 96 atoms that repeats every 9.7 Å.", "In the compound the chemical potential of Fe is at most its element's, and wherever it is lower, the vacancy costs less by as much.", "The remaining notes are on the crystal's structure and ground state.", "r²SCAN puts the magnetic metals Cr, Fe and Co too low in energy beside many of their compounds, so one that has been made can seem unstable, most of all where that element is among its competing phases.", "r²SCAN can give a metal moments that are too large, or that the real one lacks, and can choose the wrong order."], "structure": {"cell": {"a": 4.848, "c": 7.699}, "sites": [["Nb", "4f", "1/3", "2/3", 0.0617], ["Fe", "2a", 0, 0, 0], ["Ni", "6h", 0.8296, 0.6592, 0.25]], "relaxed_in": "r²SCAN", "starting_structure": "a calculated one from the Alexandria database"}, "values": {"formation_energy_with_its_atom_put_in_its_element_eV": 2.24, "the_same_with_no_atom_moved_eV": 2.34, "element_as": "ferromagnetic bcc Fe (space group Im-3m)", "change_of_net_moment_muB": -6.5}, "ground_state": {"method": "r²SCAN", "program": "dft", "energy_above_hull_meV_per_atom": 51, "magnetic_order": "ferromagnetic"}, "notes_on_the_results": {"notes": ["Relaxing moves the nearest atoms: 6 Ni by 0.07 Å inwards on average; 6 Nb by 0.02 Å inwards on average.", "A learned potential (PET-OMat) gave DFT its first guess, and found no other low minimum by pushing the atoms around this vacancy."]}, "run_times": {"this_property": ["The learned potential PET-OMat, relaxations of a supercell with a vacancy (95 atoms, 1 defect position): 55 s on 16 vCPUs (AMD EPYC).", "r²SCAN relaxation in a fixed cell, 2 runs (18 k-points, spin-polarised, 4 steps): 21 min (95 atoms) and 32 min (96 atoms) on 16 vCPUs (AMD EPYC).", "r²SCAN single point, 2 runs (spin-polarised): 65 s (12 atoms, 1,152 k-points) and 6.1 min (95 atoms, 18 k-points) on 16 vCPUs (AMD EPYC).", "r²SCAN single point (12 atoms, 144 k-points, spin-polarised): 64 s on 4 vCPUs (AMD EPYC).", "r²SCAN single point (95 atoms, 144 k-points, spin-polarised): 39 min on 32 vCPUs (AMD EPYC).", "Together these used 37 vCPU-hours.", "Its runs, timed or not, include those on the perfect crystal, but not any shared ones behind its element's energy."]}}